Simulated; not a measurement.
{"formula": "Na3CeNp2N6", "space_group": "C2/m", "property": "Mössbauer parameters", "of": {"nucleus": "237Np"}, "method": {"name": "r²SCAN", "program": "dft", "known_error": "In our tests its isomer shifts missed 6 measured ones by 6 mm/s on average, of a range of 92."}, "notes": ["The parameters are for atoms at rest. They are calculated with harder PAW data than usual. Velocities are for the γ ray of 59.54 keV. The coupling is eQVzz, for the ground level's tabulated quadrupole moment Q of +3886 mb (Stone, IAEA, INDC(NDS)-0833, 2021).", "The isomer shift is against NpAl₂, from the density at the nucleus by a straight line that is fitted to the measured shifts of 6 sites. So few sites, of which only one is in a metal, make the known error itself unsure. The one of Np(VI) was missed by 16 mm/s when it was left out of the fit. We haven't compared this nucleus's calculated couplings with measured ones.", "Spin–orbit coupling is left out, which can move the gradients at and beside Ce and Np. In our tests it moved some heavy elements' by next to nothing, and Bi's in Bi₂Se₃ by over half.", "The gradients are those of the magnetic state, whose order, uneven filling of the orbitals or slight distortion can give a site a gradient or an asymmetry that the structure's symmetry forbids.", "The remaining notes are on the crystal's structure and ground state.", "r²SCAN leaves the 4f electron of trivalent Ce at the Fermi level, which can make an insulator a metal. A partly filled 4f shell has several states in r²SCAN, and a calculation can end in one that is up to 0.1 eV per atom above the lowest.", "A partly filled 5f shell has several states in r²SCAN, and a calculation can end in one that is up to 0.1 eV per atom above the lowest, with another gap and another ranking of the magnetic orders. In our tests, r²SCAN's volumes for metals with moments on uranium, plutonium or americium ran from 6% too small to 15% too large.", "The ground state's moments on neptunium are the spins alone, without the orbital moments that spin–orbit coupling brings. The real moments on neptunium, and their order, may be quite different, and in many such metals they vanish.", "DFT can miss strong correlation in the 5f bands of neptunium, so the real states at the Fermi level may be quite different.", "r²SCAN can give a metal moments that are too large, or that the real one lacks, and can choose the wrong order."], "structure": {"cell": {"a": 14.776, "b": 3.573, "c": 7.006, "beta": 102.83}, "sites": [["Na", "2a", 0, 0, 0], ["Na", "4i", 0.329, 0, 0.6608], ["Ce", "2c", 0, 0, 0.5], ["Np", "4i", 0.3315, 0, 0.1674], ["N", "4i", 0.1559, 0, 0.6228], ["N", "4i", 0.1891, 0, 0.0609], ["N", "4i", 0.4722, 0, 0.2584]], "relaxed_in": "r²SCAN", "starting_structure": "a calculated one from the Alexandria database"}, "values": {"sites": {"Np": {"isomer_shift_mm_per_s": -36, "quadrupole_coupling_mm_per_s": null}}}, "ground_state": {"method": "r²SCAN", "program": "dft", "energy_above_hull_meV_per_atom": 6, "magnetic_order": "antiferromagnetic"}, "notes_on_the_results": {"notes": ["At Np the calculation gives a quadrupole coupling eQVzz of +139.11 mm/s, from Vzz = +71.1 at 47° to its shortest bond (to N) and η = 0.21, with Vzz in 10²¹ V/m².", "No quadrupole coupling is given as a value, since the f shell may be partly filled, and this calculation can't be relied on for which of its orbitals are filled.", "No hyperfine field is given, since at Np it usually comes mostly from the 5f electrons' orbital moment, which needs spin–orbit coupling."]}, "run_times": {"this_property": ["r²SCAN single point with electric field gradients, 2 runs (24 atoms, spin-polarised, 800 eV cutoff): 5.5 min (252 k-points) and 14 min (486 k-points) on 16 vCPUs (Intel Xeon)."]}}